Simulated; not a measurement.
{"formula": "Mo12AlGe3", "space_group": "Pmmm", "property": "electric field gradients and quadrupole couplings", "method": {"name": "r²SCAN", "program": "dft", "known_error": "In our tests on 74 crystals, 83 quadrupole couplings of various elements lay typically 10% from the measured ones, and within 25% four times in five, though small ones can be far off."}, "notes": ["The gradients are for atoms at rest. Vzz is the tensor's principal value of largest size. A coupling is the size of eQVzz/h, for the isotope's tabulated quadrupole moment Q (Stone, IAEA, INDC(NDS)-0833, 2021). A site's number counts its element's sites in the structure's order."], "caution": "Some of these results are doubtful; see the notes after them.", "values": {"sites": {"Mo1": {"Vzz_1e21_V_per_m2": 5.98, "asymmetry": 0.93, "isotope": "95Mo", "quadrupole_coupling_size_MHz": 3.18, "highest_NQR_line_MHz": 0.851}, "Mo2": {"Vzz_1e21_V_per_m2": 3.41, "asymmetry": 0.06, "isotope": "95Mo", "quadrupole_coupling_size_MHz": 1.81, "highest_NQR_line_MHz": 0.544}, "Mo3": {"Vzz_1e21_V_per_m2": 6.04, "asymmetry": 0.88, "isotope": "95Mo", "quadrupole_coupling_size_MHz": 3.21, "highest_NQR_line_MHz": 0.866}, "Mo4": {"Vzz_1e21_V_per_m2": 3.46, "asymmetry": 0.0, "isotope": "95Mo", "quadrupole_coupling_size_MHz": 1.84, "highest_NQR_line_MHz": 0.552}, "Mo5": {"Vzz_1e21_V_per_m2": 4.91, "asymmetry": 0.55, "isotope": "95Mo", "quadrupole_coupling_size_MHz": 2.61, "highest_NQR_line_MHz": 0.744}, "Al": {"Vzz_1e21_V_per_m2": -0.02}, "Ge1": {"Vzz_1e21_V_per_m2": 0.1, "asymmetry": 0.38, "isotope": "73Ge", "quadrupole_coupling_size_MHz": 0.491, "highest_NQR_line_MHz": 0.081}, "Ge2": {"Vzz_1e21_V_per_m2": 0.02}}}, "structure": {"cell": {"a": 4.937, "b": 4.937, "c": 9.875}, "sites": [["Mo", "2i", 0.2504, 0, 0], ["Mo", "2j", 0.2494, 0, 0.5], ["Mo", "2r", 0, 0.5, 0.1249], ["Mo", "2r", 0, 0.5, 0.3747], ["Mo", "4v", 0.5, 0.2499, 0.2502], ["Al", "1f", 0.5, 0.5, 0], ["Ge", "1h", 0.5, 0.5, 0.5], ["Ge", "2q", 0, 0, 0.2492]], "relaxed_in": "r²SCAN", "starting_structure": "a guess, made by putting other elements into another crystal's structure, and relaxing or resizing it with learned potentials"}, "ground_state": {"method": "r²SCAN", "program": "dft", "energy_above_hull_meV_per_atom": 0, "magnetic_order": "none"}, "notes_on_the_results": {"notes": ["At Al, a coarser mesh of k-points changes the gradient by 33%.", "By Löwdin's projections, Al's p orbital along the axis of Vzz holds 0.82 electrons, and the two across it 0.82 each on average. These counts move charge from anions to cations, so they compare only between sites with like neighbours, and to about 0.03 electron. In our tests an imbalance of under 0.2 electron followed the gradient poorly.", "At Mo1, Mo2, Mo3, Mo4, Mo5, Ge1 and Ge2, a coarser mesh of k-points may change the gradient by up to a quarter, or by 0.04 × 10²¹ V/m² where it is small.", "At Al the asymmetry comes out as 0.57, with Vzz along a, and 27Al's coupling and highest NQR line as 0.08 and 0.023 MHz. Only Vzz is given as a value, and it shows only that the gradient is near zero, since in a metal so small a one may be mostly the k-mesh's noise.", "At Ge2 the asymmetry comes out as 0.59, and 73Ge's coupling and highest NQR line as 0.108 and 0.017 MHz. Only Vzz is given as a value, and it shows only that the gradient is near zero, since in a metal so small a one may be mostly the k-mesh's noise.", "Where the asymmetry is near 1, Vzz's sign and axis say little."]}, "run_times": {"this_property": ["r²SCAN single point with electric field gradients, 2 runs (16 atoms): 13 s (392 k-points) and 25 s (800 k-points) on 16 vCPUs (AMD EPYC).", "r²SCAN single point (16 atoms, 392 k-points): 19 s on 16 vCPUs (AMD EPYC).", "Together these used 15 vCPU-minutes."]}}